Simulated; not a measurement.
{"film": "borophosphosilicate glass with three B and two P to 14 Si", "gas": "NH₃", "method": "Plane-wave PAW DFT in VASP 6.6.1, at Γ, in fixed periodic cells with one neutral molecule or atom of the gas. The learned potential PET-MAD-S 1.6, with D3, proposed the sites and paths, and chose the optimiser's steps. Any structure here was then relaxed on r²SCAN+rVV10's own forces, with a cutoff of 400 eV and VASP's standard PAW datasets for most non-metals. Those settings also gave the vibrations, and leave multiple bonds such as N₂'s about 1% too long. Energies are single points at those structures, with more accurate datasets and a cutoff of 600 eV, in r²SCAN+rVV10, rev-vdW-DF2, PBE0-D3(BJ) and r²SCAN. The last lacks long-range dispersion, and any of them may prefer another site or path than the first's. Spin is assumed to be absent. Energies have no zero-point or thermal term, unless they say so.", "cells": "The film is modelled by 5 periodic cells, with no surface, which were chosen from 12 for a low energy and a wide gap. Each was built from chosen groups, with no dangling bond, by Wooten, Winer and Weaire's bond switching on our own rough springs, at a chosen 2.18 g/cm³, so its chemistry is assumed, and a deposited film has more defects. The learned potential PET-MAD-S 1.6 then relaxed each, with or without a brief anneal, and kept whichever of 40 or more local disturbances lowered it, and r²SCAN+rVV10 relaxed it to zero stress. This case tried 5 of them, with their atoms relaxed again in VASP.", "check_against_measurements": "This case has no verdict of its own. r²SCAN+rVV10's medians, with zero-point energy, were compared with measurements by marks that were set beforehand. Plain, melt-quenched amorphous SiO₂ passes, against silica glass. For He, Ne, H₂, O₂, Ar and N₂ the barriers to diffusion are off by 0.11 eV (14%) on average, and the permeabilities, at 200 to 1,000 °C, by a factor of 5. With Kr too, the permeabilities' activation energies are off by 0.16 eV (19%). Ar's barriers are too high, and O₂'s and N₂'s too low. SiO₂ of ordinary density that was built by bond switching is too open: its permeabilities are about 30 times too high, and their activation energies just miss their mark of 25%. A looser set of four barriers to diffusion, whose real films may differ from these cells, is off by 44%, and misses its mark of 35%. He's in amorphous ZrSiO₄ is within 1%, and water's is too low by under 10% in SiO₂ and by about a quarter in porous SiCOH, but H₂'s in hydrogenated carbon is six times too high. Against membranes that probably have pores or defects, with no mark, the activation energies of He and H₂ in SiC:H are six to eight times too high, and in the most methylated SiCOH, He's is about 20% too high and CO₂'s a third of the measured one. So a deposited film may pass a gas far more easily than these cells do.", "known_errors": "These are of the barrier to permeation in r²SCAN+rVV10, with percentages of the values' mean size. A case's cells scatter by 0.42 eV (37%) on average, as a standard deviation, so a median of five is itself rough. In cells of 22 films, nearly all of light elements, eight k-points or single points in a second code (our DFT code) each moved it by under 0.01 eV (under 1%) on average. Relaxing at the final settings moved it by 0.02 eV (1%), mostly through one cell that fell by a fifth. In the learned potential, eight copies of the cell with one molecule lowered it by 0.04 eV (3%) on average, and by up to 0.12 eV, in the 20 that converged. A harder search from another seed gave the same value, to 0.03 eV, in 24 of 28 cells, a lower one in two, a higher one in one, and no path in one. ", "film_alone": {"atoms_in_a_cell": {"Si": 28, "B": 6, "P": 4, "O": 75}, "density_g_per_cm3": 2.26, "median_gap_at_Γ_eV": {"r²SCAN+rVV10": 5.76, "rev-vdW-DF2": 5.02, "PBE0-D3(BJ)": 7.77, "r²SCAN": 5.89}}, "definitions": "A cell's path is the lowest that was found on which the gas can go on without end, in any one direction, through the periodic film. A window is a narrow place between two voids, and a top is a maximum of the energy along a path. The barrier to permeation is the highest top's energy minus the free gas's, and is negative where the whole path lies below that. The barrier to diffusion is that top's energy minus the cell's lowest site's, for a gas that has come to equilibrium among the sites. The gas has to stay whole, with no new covalent bond, though it may bind to a metal's ion, and H₂O, NH₃, HF and H₂ to any cation. Nothing here includes pinholes, cracks, grain boundaries, pores wider than a cell or transport after a reaction, any of which can carry far more in a real film. The potential searched the windows, dropping any hop in which the gas reacts, and it alone shows that a path joins up. DFT converged those of its tops that could be the highest, and their rivals, and then relaxed to both sides of the highest. A ring is a loop of the film's bonds at that top. The gas is followed in straight lines from the top to the minima on both sides, and may cross the smallest ring well before or after the top, which counts only if that ring is still whole. A larger ring is also named if one was found around the gas at the top. A top's lowest vibration is taken for the one along the path, and is left out. The gas's vibrations are harmonic, with the film held. One whose force constant is negative or under 0.05 eV/Å² is listed as soft, and is raised to that wherever it's used. The film's strain energy is that of its atoms as they stand, with the gas taken away, minus the relaxed film's. Two of the film's atoms count as bonded up to 0.33 Å beyond their covalent radii's sum, but not a metal to a metal, Si or Ge, nor two cations that only share an edge. A bond is listed as broken or made only if their distance also changes by more than 0.5 Å.", "cells_with_a_value": 5, "doubts": ["Some of these results are doubtful; see the notes after them."], "median_barrier_to_permeation_eV": {"r²SCAN+rVV10": 0.36, "rev-vdW-DF2": 0.44, "PBE0-D3(BJ)": 0.45, "r²SCAN": 0.61}, "methods_with_dispersion_agree_on_that": {"on_the_sign": true, "spread_eV": 0.09, "as_a_percent_of_r²SCAN+rVV10's": 25}, "median_barrier_to_diffusion_eV": {"r²SCAN+rVV10": 1.52, "rev-vdW-DF2": 1.57, "PBE0-D3(BJ)": 1.62, "r²SCAN": 1.55}, "r²SCAN+rVV10's_medians_with_the_gas's_zero-point_energy_eV": {"permeation": 0.47, "diffusion": 1.43}, "rough_permeability": {"about": "By transition-state theory at each cell's highest top alone: (kT/h) × (q_top/q_gas) × exp(−E/kT) × L²/(3V) ÷ RT. E is the barrier to permeation with no zero-point energy, L the path's repeat and V the cell's volume. q_top is the partition function of the gas's vibrations there, less the lowest, and q_gas the free ideal gas's in a unit volume, both from the bottoms of their wells. Every method takes r²SCAN+rVV10's vibrations. For a dilute gas, the flux through a film is this times the difference in pressure, divided by the thickness. It leaves out other paths and tops, tunnelling, the film's own motion and any change in the film on heating. It's therefore uncertain by a power of ten at best, and by many where the barrier is high, the film is cold or the cells differ. At 25 °C the median cell's lowest site would be half full at about 1e-1 Pa, above which the gas isn't dilute and this may not hold.", "median_log10_of_mol_per_m_s_Pa": {"25 °C": {"r²SCAN+rVV10": -23.1, "rev-vdW-DF2": -24.3, "PBE0-D3(BJ)": -24.5, "r²SCAN": -27.2}, "200 °C": {"r²SCAN+rVV10": -20.3, "rev-vdW-DF2": -21.0, "PBE0-D3(BJ)": -21.2, "r²SCAN": -22.9}, "400 °C": {"r²SCAN+rVV10": -18.8, "rev-vdW-DF2": -19.3, "PBE0-D3(BJ)": -19.4, "r²SCAN": -20.6}, "900 °C": {"r²SCAN+rVV10": -17.1, "rev-vdW-DF2": -17.5, "PBE0-D3(BJ)": -17.4, "r²SCAN": -18.1}}, "r²SCAN+rVV10's_in_each_cell": {"25 °C": [-22.3, -26.8, -27.0, -23.1, -17.3], "200 °C": [-19.8, -22.7, -23.0, -20.3, -16.4], "400 °C": [-18.5, -20.6, -20.9, -18.8, -15.8], "900 °C": [-17.0, -18.3, -18.7, -17.1, -15.0]}}, "by_cell": {"cell 1": {"search": "The potential tried 70 windows and relaxed 98 hops among 94 sites, in 76,436 force calls. The path repeats after 16.4 Å. DFT was run at 4 of its 9 tops, and at 12 of rival paths.", "highest_top": {"energy_above_the_free_gas_eV": {"r²SCAN+rVV10": 0.3, "rev-vdW-DF2": 0.41, "PBE0-D3(BJ)": 0.39, "r²SCAN": 0.56}, "r²SCAN+rVV10": {"it_is": "a converged saddle", "zero-point_energy_above_the_free_gas's_eV": 0.13, "gas's_wavenumbers_per_cm": [220, 300, 340, 540, 570, 1190, 1640, 1650, 3450, 3570, 3610], "gas's_bonds_Å": [1.014, 1.016, 1.021], "nearest_contacts_Å": "H···O 2.12, H···O 2.28, H···O 2.31, H···O 2.34, H···O 2.43, N···Si 2.47", "gas's_Bader_charge": 0.05, "from_its_centre_to_the_untouched_film's_nearest_atom_Å": 2.14, "film's_largest_move_Å": "O 0.63", "film's_strain_energy_eV": 0.74, "film's_bonds_changed": "none", "gas's_atoms_from_its_centre_Å": "N -0.05 0.05 0.01; H -0.06 -0.67 0.73; H -0.17 -0.43 -0.89; H 0.89 0.43 0.03", "film's_atoms_within_4_Å_of_that_centre": "Si -1.28 2.18 -0.20; O 0.07 2.28 -1.14; B -2.54 -0.10 0.50; O -2.49 1.07 -0.19; O 2.14 -0.84 1.51; O -2.18 -0.19 1.81; O 1.78 0.69 -2.32; O -0.91 2.60 1.35; O -0.07 -1.54 2.66; O 2.69 -1.27 -0.81; O 0.76 -1.70 -2.54; Si 2.12 -0.87 -2.28; O -2.99 -1.23 -0.14; Si 0.99 2.09 -2.45; Si -1.67 -1.41 2.75; Si 1.51 -1.80 2.69; P 3.36 -1.07 0.57"}}, "barrier_to_diffusion_eV": {"r²SCAN+rVV10": 1.28, "rev-vdW-DF2": 1.39, "PBE0-D3(BJ)": 1.39, "r²SCAN": 1.31}, "the_step_across_that_top_in_r²SCAN+rVV10": {"gas's_move_Å": 2.9, "film's_largest_move_Å": 0.6, "smallest_ring_found_that_the_gas_passes_through": "Si₅BPO₇", "top_above_the_minima_on_its_two_sides,_at_the_relaxations'_settings_eV": [0.84, 1.14]}}, "cell 2": {"search": "The potential tried 70 windows and relaxed 104 hops among 93 sites, in 74,442 force calls. The path repeats after 11.7 Å. DFT was run at 3 of its 11 tops, and at 4 of rival paths.", "highest_top": {"energy_above_the_free_gas_eV": {"r²SCAN+rVV10": 0.56, "rev-vdW-DF2": 0.7, "PBE0-D3(BJ)": 0.64, "r²SCAN": 0.82}, "r²SCAN+rVV10": {"it_is": "a converged saddle", "zero-point_energy_above_the_free_gas's_eV": 0.12, "gas's_wavenumbers_per_cm": [220, 310, 350, 390, 540, 1160, 1650, 1660, 3480, 3590, 3600], "gas's_bonds_Å": [1.014, 1.016, 1.017], "nearest_contacts_Å": "H···O 1.93, H···O 2.22, H···O 2.25, H···O 2.35, H···O 2.36, H···O 2.62", "gas's_Bader_charge": 0.01, "from_its_centre_to_the_untouched_film's_nearest_atom_Å": 2.12, "film's_largest_move_Å": "O 0.66", "film's_strain_energy_eV": 0.55, "film's_bonds_changed": "none", "gas's_atoms_from_its_centre_Å": "N -0.03 0.04 0.05; H -0.39 0.27 -0.87; H 0.97 0.18 -0.02; H -0.16 -0.96 0.17", "film's_atoms_within_4_Å_of_that_centre": "O 0.89 2.43 -0.18; O -2.29 -1.21 -0.40; O 0.99 -2.51 0.03; O 0.07 1.73 2.33; O 0.03 -0.97 2.87; Si 0.83 0.41 2.91; O 2.66 -0.95 -1.21; P 1.74 -2.24 -1.19; O -2.50 1.17 -1.43; Si -3.13 0.17 -0.34; O 2.29 0.24 2.24; Si 0.67 2.87 1.35; O 0.88 -1.98 -2.49; Si 0.65 2.93 -1.67; O 1.24 1.83 -2.68; O -3.23 0.86 1.10; O -0.91 3.17 -2.01; Si -2.64 -2.61 -1.13"}}, "barrier_to_diffusion_eV": {"r²SCAN+rVV10": 1.52, "rev-vdW-DF2": 1.63, "PBE0-D3(BJ)": 1.63, "r²SCAN": 1.56}, "the_step_across_that_top_in_r²SCAN+rVV10": {"gas's_move_Å": 3.4, "film's_largest_move_Å": 0.8, "smallest_ring_found_that_the_gas_passes_through": "Si₇BPO₉", "larger_ring_found_around_the_gas_at_the_top": "Si₉PO₁₀", "top_above_the_minima_on_its_two_sides,_at_the_relaxations'_settings_eV": [0.8, 0.85]}}, "cell 3": {"search": "The potential tried 70 windows and relaxed 94 hops among 82 sites, in 65,099 force calls. The path repeats after 11.6 Å. DFT was run at 4 of its 14 tops, and at 0 of rival paths.", "highest_top": {"energy_above_the_free_gas_eV": {"r²SCAN+rVV10": 0.54, "rev-vdW-DF2": 0.66, "PBE0-D3(BJ)": 0.65, "r²SCAN": 0.82}, "r²SCAN+rVV10": {"it_is": "a converged saddle", "zero-point_energy_above_the_free_gas's_eV": 0.15, "gas's_wavenumbers_per_cm": [310, 360, 420, 560, 640, 1290, 1640, 1660, 3410, 3480, 3550], "gas's_bonds_Å": [1.018, 1.022, 1.024], "nearest_contacts_Å": "H···O 1.91, H···O 2.20, H···O 2.27, H···O 2.30, H···O 2.39, N···Si 2.42", "gas's_Bader_charge": 0.04, "from_its_centre_to_the_untouched_film's_nearest_atom_Å": 2.08, "film's_largest_move_Å": "O 0.64", "film's_strain_energy_eV": 1.23, "film's_bonds_changed": "none", "gas's_atoms_from_its_centre_Å": "N -0.04 -0.03 0.06; H 0.26 -0.73 -0.62; H -0.53 0.66 -0.52; H 0.82 0.43 0.35", "film's_atoms_within_4_Å_of_that_centre": "Si -1.45 -1.44 1.42; B 1.26 -1.62 1.58; O 0.01 -2.14 1.49; O -2.41 -1.01 0.11; O 0.12 2.69 0.00; O -1.85 0.51 -1.89; P -2.40 -0.76 -1.43; B -0.01 2.57 1.37; O 1.60 -0.57 2.38; O 2.87 0.07 -0.56; O 0.97 1.95 2.07; O -1.63 -0.35 2.68; O 2.22 -2.12 0.72; O -1.60 -1.97 -2.05; O 1.63 0.89 -2.83; Si 1.76 0.89 3.01; Si 3.47 -1.33 0.04; Si 3.03 0.79 -2.02; O -1.13 3.08 1.96; Si -0.39 3.69 -1.16"}}, "barrier_to_diffusion_eV": {"r²SCAN+rVV10": 1.52, "rev-vdW-DF2": 1.59, "PBE0-D3(BJ)": 1.62, "r²SCAN": 1.55}, "the_step_across_that_top_in_r²SCAN+rVV10": {"gas's_move_Å": 2.4, "film's_largest_move_Å": 0.5, "smallest_ring_found_that_the_gas_passes_through": "Si₅B₃PO₉", "larger_ring_found_around_the_gas_at_the_top": "Si₈B₃PO₁₂", "top_above_the_minima_on_its_two_sides,_at_the_relaxations'_settings_eV": [0.82, 0.49]}}, "cell 4": {"search": "The potential tried 71 windows and relaxed 87 hops among 73 sites, in 56,267 force calls. The path repeats after 12.0 Å. DFT was run at 1 of its 6 tops, and at 8 of rival paths.", "highest_top": {"energy_above_the_free_gas_eV": {"r²SCAN+rVV10": 0.36, "rev-vdW-DF2": 0.44, "PBE0-D3(BJ)": 0.45, "r²SCAN": 0.61}, "r²SCAN+rVV10": {"it_is": "a converged saddle", "zero-point_energy_above_the_free_gas's_eV": 0.1, "gas's_wavenumbers_per_cm": [170, 240, 300, 420, 530, 1020, 1630, 1640, 3470, 3590, 3620], "gas's_bonds_Å": [1.014, 1.016, 1.017], "nearest_contacts_Å": "H···O 2.24, H···O 2.35, H···B 2.35, H···O 2.44, H···O 2.45, N···O 2.66", "gas's_Bader_charge": 0.05, "from_its_centre_to_the_untouched_film's_nearest_atom_Å": 2.09, "film's_largest_move_Å": "O 0.63", "film's_strain_energy_eV": 0.57, "film's_bonds_changed": "none", "gas's_atoms_from_its_centre_Å": "N 0.00 0.00 -0.06; H -0.11 0.96 0.23; H -0.76 -0.57 0.30; H 0.87 -0.35 0.33", "film's_atoms_within_4_Å_of_that_centre": "B -0.96 0.61 2.39; O -1.65 -0.83 -1.97; O 1.15 -0.35 -2.43; O 2.32 1.23 -0.83; Si -0.43 -0.06 -2.74; O -2.22 0.41 1.85; O -0.37 1.85 2.27; O -0.32 -0.41 3.03; O -0.68 1.55 -2.74; P 2.55 0.25 -2.04; O -3.27 0.68 -0.59; O 2.07 2.38 1.43; Si -3.18 1.31 0.89; Si -3.22 -0.46 -1.74; Si 1.05 2.53 2.64; Si 3.11 2.24 0.20; O -2.51 2.77 0.86"}}, "barrier_to_diffusion_eV": {"r²SCAN+rVV10": 1.4, "rev-vdW-DF2": 1.47, "PBE0-D3(BJ)": 1.52, "r²SCAN": 1.43}, "the_step_across_that_top_in_r²SCAN+rVV10": {"gas's_move_Å": 4.1, "film's_largest_move_Å": 0.3, "smallest_ring_found_that_the_gas_passes_through": "Si₅BPO₇", "larger_ring_found_around_the_gas_at_the_top": "Si₇BPO₉", "top_above_the_minima_on_its_two_sides,_at_the_relaxations'_settings_eV": [0.77, 0.32]}}, "cell 5": {"search": "The potential tried 72 windows and relaxed 86 hops among 72 sites, in 72,179 force calls. The path repeats after 16.9 Å. DFT was run at 7 of its 15 tops, and at 7 of rival paths. It found a dip beside the highest, and so searched on beyond that.", "highest_top": {"energy_above_the_free_gas_eV": {"r²SCAN+rVV10": 0.08, "rev-vdW-DF2": 0.21, "PBE0-D3(BJ)": 0.16, "r²SCAN": 0.33}, "r²SCAN+rVV10": {"it_is": "a converged saddle", "zero-point_energy_above_the_free_gas's_eV": 0.08, "gas's_wavenumbers_per_cm": [160, 180, 250, 270, 450, 1010, 1600, 1640, 3470, 3590, 3640], "gas's_bonds_Å": [1.012, 1.017, 1.017], "nearest_contacts_Å": "H···O 2.10, H···O 2.23, H···O 2.48, H···O 2.52, H···O 2.74, H···O 2.77", "gas's_Bader_charge": 0.02, "from_its_centre_to_the_untouched_film's_nearest_atom_Å": 2.25, "film's_largest_move_Å": "O 0.57", "film's_strain_energy_eV": 0.18, "film's_bonds_changed": "none", "gas's_atoms_from_its_centre_Å": "N 0.02 -0.01 0.06; H -0.95 -0.30 0.02; H 0.09 0.98 -0.16; H 0.52 -0.50 -0.68", "film's_atoms_within_4_Å_of_that_centre": "O 1.41 1.88 -1.52; O -0.66 -2.74 0.39; O -2.21 0.00 1.83; O 1.98 -2.03 0.69; O 0.06 0.87 2.89; O -0.75 1.18 -2.75; O 2.32 1.61 1.59; P 0.84 1.45 -2.78; O -0.92 -1.36 -2.90; Si 0.80 -3.08 0.98; P -1.67 -0.12 -2.98; O -2.83 0.04 -1.98; Si -1.54 0.74 3.07; Si 1.27 1.92 2.77; O 1.46 0.14 -3.38; Si -3.56 -0.81 1.46; Si -2.16 -3.31 0.26; O -3.19 2.28 -0.63"}}, "barrier_to_diffusion_eV": {"r²SCAN+rVV10": 1.55, "rev-vdW-DF2": 1.57, "PBE0-D3(BJ)": 1.67, "r²SCAN": 1.55}, "the_step_across_that_top_in_r²SCAN+rVV10": {"gas's_move_Å": 2.2, "film's_largest_move_Å": 0.3, "smallest_ring_found_that_the_gas_passes_through": "Si₇BP₂O₁₀", "larger_ring_found_around_the_gas_at_the_top": "Si₉BP₂O₁₂", "top_above_the_minima_on_its_two_sides,_at_the_relaxations'_settings_eV": [0.22, 0.59]}}}, "notes_on_the_results": {"doubts": ["The search in cell 1 stopped at its limit, so a lower path is more likely to have been missed there.", "The search in cell 2 stopped at its limit, so a lower path is more likely to have been missed there.", "The search in cell 3 stopped at its limit, so a lower path is more likely to have been missed there.", "At cell 3's lowest site, the relaxation stopped at its limit, with forces of up to 0.04 eV/Å.", "The search in cell 4 stopped at its limit, so a lower path is more likely to have been missed there.", "In r²SCAN+rVV10 the gas stops in a dip beside cell 5's highest top, and the top beyond that dip wasn't found, so the value is only a lower bound for that path.", "The search in cell 5 stopped at its limit, so a lower path is more likely to have been missed there."]}, "run_times": ["r²SCAN+rVV10 relaxation and vibrations of the free gas, in VASP (4 atoms): 650 s on 16 vCPUs (Intel Xeon).", "single points in r²SCAN+rVV10, then rev-vdW-DF2, then r²SCAN, then PBE0-D3(BJ), in VASP, 16 runs (4 to 117 atoms): 165 to 2,003 s each on 16 vCPUs (AMD EPYC, Intel Xeon).", "r²SCAN+rVV10 relaxation of the film alone, in VASP, 15 runs (113 atoms): 315 to 2,894 s each on 16 vCPUs (AMD EPYC, Intel Xeon).", "the search for sites and paths with the learned potential PET-MAD-S 1.6, 5 runs (117 atoms): 10,711 to 11,472 s each on 16 vCPUs (AMD EPYC).", "r²SCAN+rVV10 relaxation of the gas at a site, in VASP, 17 runs (117 atoms): 151 to 1,810 s each on 16 vCPUs (AMD EPYC, Intel Xeon).", "r²SCAN+rVV10 search for the saddle at a top, in VASP, 51 runs (117 atoms): 349 to 1,788 s each on 16 vCPUs (AMD EPYC, Intel Xeon).", "r²SCAN+rVV10 relaxations from both sides of the highest top, in VASP, 5 runs (117 atoms): 1,003 to 2,674 s each on 16 vCPUs (AMD EPYC).", "single points in r²SCAN+rVV10, in VASP, 10 runs (113 atoms): 234 to 468 s each on 16 vCPUs (AMD EPYC, Intel Xeon).", "r²SCAN+rVV10 vibrations of the gas in the held film, in VASP, 10 runs (117 atoms): 996 to 1,620 s each on 16 vCPUs (AMD EPYC, Intel Xeon)."]}